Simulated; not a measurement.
{"guest": "P", "face": "Mo(100)", "about": "P in place of Mo, from the face inwards. That bears on whether it gathers at the face of a growing film of Mo, or is buried in it.", "method": "Plane-wave PAW DFT in VASP 6.6.1, with its usual datasets at 450 eV. rev-vdW-DF2 made the structures, from the proposals of the learned potential PET-MAD. RPBE, BEEF-vdW and r²SCAN+rVV10 are single points on those, with all lengths scaled to each one's own lattice. The face is an ideal one, in a small cell with no other defect, and energies are electronic unless they say otherwise. The slab is Mo56, 9.3 Å thick with its lowest 16 atoms held, in a cell of 0.79 nm² by 22.9 Å. Its k-mesh is 3×3 for structures and 4×4 shifted for energies, which are extrapolated from a Gaussian smearing of 0.2 eV, and have a dipole correction. The slab's runs have no spin, and each state was tested for a magnet from one start in rev-vdW-DF2. Against rev-vdW-DF2's, lengths are +0.9% in RPBE, +0.6% in BEEF-vdW, +0.0% in r²SCAN+rVV10. The guest is counted from PH3 less 3/2 H2, in the gas, and the atom that it replaces from solid Mo.", "search": "One Mo atom was replaced in each of 4 of its planes. At each site, PET-MAD relaxed 32 starts up to 1.5 Å off the site, and DFT the lowest one or two that stayed within 2.4 Å of it and left the other atoms on theirs. Any structure in which whole planes of the film had slid was set aside, even if lower, since these values are for the unfaulted film. The guest may be lower between the atoms, on top of the face, or where a neighbour has filled the site, none of which is sought here, and nor is any barrier.", "known_errors": ["Our check against measurements, mostly quoted ones, had only lone atoms in pure metals, with no halogen and only two on a lattice site. It added the interstitials' zero-point energies. For the deepest H's energy against the enthalpy of solution in the bulk, in 14 cases (H), rev-vdW-DF2 was off by a mean 0.11 eV (24% of their mean size), and by 21% in the changes between them, which met our mark. The first figure is 42% in RPBE, 52% in BEEF-vdW and 23% in r²SCAN+rVV10. For the face's state against the deepest, beside the enthalpy of segregation, in 15 cases (C, S, Si and H), rev-vdW-DF2 was off by a mean 0.29 eV (23% of their mean size), and by 56% in the changes between them, which missed our mark. The first figure is 25% in RPBE, 25% in BEEF-vdW and 30% in r²SCAN+rVV10. Those on a lattice site were off by 0.70 eV (50%) and 0.75 eV (79%), against measurements that we had marked beforehand as weak.", "In random samples, the differences between a case's states and tops moved by a mean 0.01 eV (1% of their mean size) and at most 0.10 eV, in 174 cases, with two more k-points each way in rev-vdW-DF2. Lone atoms' formation energies then moved by a mean 0.01 eV (1% of their mean size) and at most 0.14 eV, in 171 cases. The Bader charges' grid wasn't tested.", "Our DFT code, a second code with its own datasets, differed on the energies between states and tops by a mean 0.02 eV (1% of their mean size) and at most 0.14 eV, in 122 cases, and in r²SCAN+rVV10 by a mean 0.02 eV (1% of their mean size) and at most 0.15 eV, in 122 cases. It didn't repeat the formation energies.", "On lattice sites, a larger slab moved those differences in rev-vdW-DF2 by a mean 0.11 eV (13% of their mean size) and at most 0.53 eV, in 18 cases, and the formation energies by a mean 0.09 eV (5% of their mean size) and at most 0.59 eV, in 20 cases.", "Between the atoms, a larger slab moved those differences in rev-vdW-DF2 by a mean 0.08 eV (4% of their mean size) and at most 0.37 eV, in 9 cases, and the formation energies by a mean 0.05 eV (4% of their mean size) and at most 0.20 eV, in 9 cases.", "With three times the starts, on the same potential, 1 of 119 states and 1 of 15 tops were new or over 0.05 eV lower."], "sites": [{"site_under_the_outermost_atoms_Å": 0.0, "the_guest_lies": "in the site", "formation_energy_eV": {"rev-vdW-DF2": -2.4, "RPBE": -1.89, "BEEF-vdW": -2.24, "r²SCAN+rVV10": -2.42, "range": "0.53 eV, 24% of their mean size", "signs": "agree"}, "energy_over_that_at_4.6_Å_eV": {"rev-vdW-DF2": -2.51, "RPBE": -2.55, "BEEF-vdW": -2.55, "r²SCAN+rVV10": -2.75, "range": "0.24 eV, 9% of their mean size", "signs": "agree"}, "in_rev-vdW-DF2": {"move_off_the_site_Å": 0.33, "height_over_the_clean_face's_outermost_atoms_Å": -0.27, "nearest_neighbours_Å": {"Mo": [2.53, 2.53, 2.54, 2.54, 2.73]}, "bader_charge_e": -0.87, "largest_move_of_a_film_atom_Å": 0.27, "it_and_its_neighbours_Å": "P 0.00 0.00 -0.27; Mo -2.25 0.00 -1.43; Mo 2.26 0.00 -1.40; Mo 0.02 -2.27 -1.41; Mo 0.02 2.27 -1.41; Mo 0.02 0.00 -3.00"}}, {"site_under_the_outermost_atoms_Å": 1.4, "the_guest_lies": "in the site", "formation_energy_eV": {"rev-vdW-DF2": -0.43, "RPBE": 0.06, "BEEF-vdW": -0.28, "r²SCAN+rVV10": -0.21, "range": "0.49 eV, 200% of their mean size", "signs": "differ"}, "energy_over_that_at_4.6_Å_eV": {"rev-vdW-DF2": -0.54, "RPBE": -0.6, "BEEF-vdW": -0.6, "r²SCAN+rVV10": -0.55, "range": "0.06 eV, 10% of their mean size", "signs": "agree"}, "in_rev-vdW-DF2": {"move_off_the_site_Å": 0.4, "height_over_the_clean_face's_outermost_atoms_Å": -1.84, "nearest_neighbours_Å": {"Mo": [2.43, 2.43, 2.51, 2.51, 2.53, 2.54, 2.6, 2.61, 2.77]}, "bader_charge_e": -0.81, "largest_move_of_a_film_atom_Å": 0.56, "it_and_its_neighbours_Å": "P 0.00 0.00 -1.84; Mo 0.00 -1.73 -0.14; Mo 0.00 1.73 -0.14; Mo 0.00 2.22 -3.01; Mo 0.00 -2.22 -3.01; Mo 2.23 0.00 -3.04; Mo -2.24 0.00 -3.03; Mo 1.99 0.00 -0.16; Mo -1.99 0.00 -0.16; Mo 0.00 0.00 -4.61"}}, {"site_under_the_outermost_atoms_Å": 3.0, "the_guest_lies": "in the site", "formation_energy_eV": {"rev-vdW-DF2": -0.42, "RPBE": 0.14, "BEEF-vdW": -0.2, "r²SCAN+rVV10": -0.17, "range": "0.56 eV, 241% of their mean size", "signs": "differ"}, "energy_over_that_at_4.6_Å_eV": {"rev-vdW-DF2": -0.52, "RPBE": -0.52, "BEEF-vdW": -0.51, "r²SCAN+rVV10": -0.51, "range": "0.01 eV, 2% of their mean size", "signs": "agree"}, "in_rev-vdW-DF2": {"move_off_the_site_Å": 0.18, "height_over_the_clean_face's_outermost_atoms_Å": -3.21, "nearest_neighbours_Å": {"Mo": [2.62, 2.63, 2.63, 2.63, 2.78, 2.81, 2.81, 2.85, 2.97, 3.15, 3.16, 3.16, 3.17, 3.17]}, "bader_charge_e": -0.83, "largest_move_of_a_film_atom_Å": 0.07, "it_and_its_neighbours_Å": "P 0.00 0.00 -3.21; Mo 2.22 0.00 -4.60; Mo 0.01 2.22 -4.61; Mo 0.01 -2.22 -4.61; Mo -2.22 0.00 -4.61; Mo -2.18 0.00 -1.48; Mo 0.01 -2.21 -1.48; Mo 0.01 2.21 -1.48; Mo 2.26 0.00 -1.47; Mo 0.00 0.00 -6.18; Mo 0.20 0.00 -0.07; Mo -2.23 -2.24 -3.04; Mo -2.23 2.24 -3.04; Mo 2.24 -2.23 -3.04; Mo 2.24 2.23 -3.04"}}, {"site_under_the_outermost_atoms_Å": 4.6, "the_guest_lies": "in the site", "formation_energy_eV": {"rev-vdW-DF2": 0.1, "RPBE": 0.66, "BEEF-vdW": 0.32, "r²SCAN+rVV10": 0.34, "range": "0.56 eV, 158% of their mean size", "signs": "agree"}, "in_rev-vdW-DF2": {"move_off_the_site_Å": 0.01, "height_over_the_clean_face's_outermost_atoms_Å": -4.59, "nearest_neighbours_Å": {"Mo": [2.67, 2.7, 2.7, 2.72, 2.72, 2.72, 2.72, 2.73, 3.1, 3.14, 3.15, 3.15, 3.15, 3.15]}, "bader_charge_e": -0.88, "largest_move_of_a_film_atom_Å": 0.06, "it_and_its_neighbours_Å": "P 0.00 0.00 -4.59; Mo -2.19 0.00 -3.06; Mo 0.00 -2.22 -3.06; Mo 0.00 2.23 -3.06; Mo -2.21 0.00 -6.18; Mo 2.24 0.00 -3.06; Mo 0.01 -2.21 -6.18; Mo 0.01 2.21 -6.18; Mo 2.22 0.00 -6.18; Mo 0.03 0.00 -1.49; Mo 0.01 0.00 -7.73; Mo -2.22 -2.23 -4.61; Mo -2.22 2.23 -4.61; Mo 2.23 -2.22 -4.61; Mo 2.23 2.22 -4.61"}}], "doubts": ["Some of these results are doubtful; see the notes after them."], "notes_on_the_results": {"doubts": ["The state at 0.0 Å isn't the lowest that was found. A structure with the guest over 2.4 Å from the site lies 0.22 eV lower, in rev-vdW-DF2 on the structures' mesh, and such structures weren't sought for themselves."]}, "run_times": ["rev-vdW-DF2 single points on a crystal at several volumes in VASP (1 atoms): 353 s on 16 vCPUs (AMD EPYC).", "RPBE single points on a crystal at several volumes in VASP (1 atoms): 25 s on 16 vCPUs (AMD EPYC).", "BEEF-vdW single points on a crystal at several volumes in VASP (1 atoms): 420 s on 16 vCPUs (AMD EPYC).", "r²SCAN+rVV10 single points on a crystal at several volumes in VASP (1 atoms): 94 s on 16 vCPUs (AMD EPYC).", "a search with the learned potential PET-MAD, 5 runs (56 atoms): 34 to 64 s each on 16 vCPUs (AMD EPYC, Intel Xeon).", "rev-vdW-DF2 relaxation of a slab in VASP, with the learned potential PET-MAD choosing the steps, 10 runs (56 atoms): 1,475 to 3,651 s each on 16 vCPUs (AMD EPYC, Intel Xeon).", "rev-vdW-DF2 single point on a slab in VASP, with Bader's charges by critic2, 6 runs (56 atoms): 784 to 1,481 s each on 16 vCPUs (AMD EPYC, Intel Xeon).", "RPBE, BEEF-vdW and r²SCAN+rVV10 single points on a slab in VASP, 5 runs (56 atoms): 2,459 to 5,916 s each on 16 vCPUs (AMD EPYC, Intel Xeon).", "rev-vdW-DF2 test for spin in VASP, 5 runs (56 atoms): 2,197 to 14,721 s each on 16 vCPUs (AMD EPYC, Intel Xeon).", "rev-vdW-DF2 relaxation of a molecule, and its single points in four functionals, in VASP, 2 runs (2 to 4 atoms): 132 to 197 s each on 16 vCPUs (AMD EPYC)."]}